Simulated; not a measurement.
{"formula": "BaAg2SiTe3S", "space_group": "Cm", "property": "dielectric response", "method": {"name": "r²SCAN perturbation theory for the field, and r²SCAN+rVV10 finite displacements for the vibrations, at 0 K", "program": "dft", "known_error": "In our tests against measurements, in r²SCAN, electronic permittivities over 5, in transition metals' compounds, were typically 16% too high (12 crystals)."}, "notes": ["In our tests on crystals that have gaps under 1.5 eV and no Pb or Bi, the electronic permittivity was up to 40% off.", "The indices and the reflectance, at normal incidence, hold well below the gap and above the vibrations, and the polarisability is by Clausius and Mossotti's relation. A single permittivity is a mean over directions, and the single index and the reflectance follow from the mean electronic permittivity. The principal indices are listed lowest first, and the birefringence is their spread.", "Tensors have x along a and y in the plane of a and b, and a Born tensor is that of the atom at its site's listed position, with a row for each direction of the field. An element's sites are numbered in the structure's order.", "The listed frequencies are harmonic, at Γ and transverse, with each degenerate set given once. Stability away from Γ wasn't calculated.", "The values leave out spin–orbit coupling.", "The remaining notes are on the crystal's structure and ground state.", "r²SCAN+rVV10 puts Cu's and Ag's filled d levels too high, so such a compound's gap is typically 0.6 to 1.1 eV too narrow, and can close."], "caution": "Some of these results are doubtful; see the notes after them.", "structure": {"cell": {"a": 8.87, "b": 10.448, "c": 6.552, "beta": 129.08}, "sites": [["Ag", "4b", 0, 0.24, 0], ["Ba", "2a", 0.4491, 0, 0.4528], ["Si", "2a", -0.0065, 0, 0.5405], ["Te", "2a", 0.6488, 0, 0.1205], ["Te", "4b", 0.1441, 0.1975, 0.5181], ["S", "2a", 0.0182, 0, 0.8829]], "relaxed_in": "r²SCAN+rVV10", "starting_structure": "a calculated one from the Open Quantum Materials Database"}, "values": {"static_permittivity": null, "electronic_permittivity": 7.54, "ionic_permittivity": null, "refractive_index": 2.75, "principal_refractive_indices": [2.56, 2.817, 2.853], "birefringence": 0.293, "reflectance_below_the_gap": 0.217, "electronic_polarisability_Å3_per_formula_unit": 38.6, "static_permittivity_tensor": null, "electronic_permittivity_tensor": [[6.65, 0, 0.35], [0, 8.14, 0], [0.35, 0, 7.84]], "born_charges_e": [{"site": "Ag", "mean": 1.16, "tensor": [[0.56, 0.01, 0.04], [0.21, 1.53, 0.08], [0.02, 0.12, 1.4]]}, {"site": "Ba", "mean": 2.76, "tensor": [[2.8, 0, -0.14], [0, 2.72, 0], [-0.02, 0, 2.77]]}, {"site": "Si", "mean": 2.61, "tensor": [[2.91, 0, 0.02], [0, 2.42, 0], [-0.11, 0, 2.49]]}, {"site": "Te1", "mean": -1.88, "tensor": [[-1.63, 0, -0.37], [0, -1.73, 0], [-0.18, 0, -2.28]]}, {"site": "Te2", "mean": -1.73, "tensor": [[-1.62, -0.13, -0.14], [0.06, -2.23, 0.02], [-0.13, -0.02, -1.36]]}, {"site": "S", "mean": -2.35, "tensor": [[-1.96, 0, 0.68], [0, -2.01, 0], [0.54, 0, -3.07]]}], "infrared_active_frequencies_cm-1": [9, 24, 29, 50, 64, 65, 79, 97, 98, 104, 110, 117, 120, 124, 150, 153, 208, 222, 345, 357, 503], "permittivity_that_each_adds": null, "other_optical_frequencies_cm-1": [], "highest_polar_longitudinal_frequency_cm-1": 520}, "ground_state": {"method": "r²SCAN+rVV10", "program": "dft", "energy_above_hull_meV_per_atom": 59, "magnetic_order": "none"}, "notes_on_the_results": {"notes": ["The least direct gap is only 0.82 eV in r²SCAN+rVV10, whose gaps are usually too narrow, so the electronic permittivity and the figures that grow with it may be too large. In our tests r²SCAN's ε∞ was 7% above measurement in GaAs, but 29% in Cu₂O, whose band edge has d states.", "The static permittivity is too unsure to count as a result. A polar vibration, at 9 cm⁻¹, is too near zero to tell whether the crystal would distort, since for such a vibration a real frequency under 20 cm⁻¹ can't be told from an imaginary one. As calculated, the static permittivity would be 18.4 along b, and from 9.92 to 12.5 in the plane of a and c, with a mean of 13.6. The polar vibrations' mean frequency, weighted by what each adds and taken over inverse squares, is only roughly 15 cm⁻¹.", "The lowest optical vibration's kinetic energy is 78% Ag and 15% Te, and the highest one's 57% Si and 42% S."]}, "run_times": {"this_property": ["r²SCAN+rVV10 finite-difference Γ-point phonons with their ground state, 2 runs (8 atoms): 2.1 min (105 k-points) and 5.5 min (392 k-points) on 16 vCPUs.", "r²SCAN DFPT permittivity and Born charges with their ground state (8 atoms, 105 k-points, 324-point k-mesh for the density and further k-points of its own for the field's response): 3.3 min on 16 vCPUs (Intel Xeon).", "Together these used 2.9 vCPU-hours."]}}